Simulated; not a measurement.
{"formula": "AlTi3N2", "space_group": "P6_3/mmc", "property": "surface energy and work function", "of": {"face": "(1 0 -1 1)", "terminations": ["Al (out of AlTiN), with Ti at 0.54 Å, TiN (out of AlTiN) at 1.20 Å, Ti at 1.92 Å, N at 2.17 Å, AlN (out of AlTiN) at 2.58 Å and Ti at 3.10 Å beneath it as cut", "Ti (out of AlTiN), with N at 1.01 Å, Al (out of AlTiN) at 1.40 Å, Ti at 1.94 Å, Ti at 2.04 Å, TiN (out of AlTiN) at 2.60 Å and N at 3.06 Å beneath it as cut"]}, "method": {"name": "r²SCAN on a slab", "program": "dft", "known_error": "In our r²SCAN tests, work functions were 0.2 eV too low on average and up to 0.7 (37 faces of 16 crystals), and five elements' mean surface energies within 21% of measurement; compounds' are untested."}, "notes": ["The surface stress is rough: in our test on one face of a metal, it went from 0.8 to 1.9 N/m with the mesh and the thickness.", "The cut isn't flat, but goes round some atoms.", "The cut breaks 36.0 Ti–Ti (2.95 to 2.98 Å), 14.4 Ti–N (2.07 to 2.12 Å), 9.0 Al–Ti (2.82 Å) and 7.2 Al–Al (2.98 Å) bonds per nm², for the two new faces together.", "The slab's two sides differ, so its energy and stress are their means, and any pair of numbers is in the order of the terminations.", "The slab is bare and stoichiometric. A learned potential (PET-OMat) chose its cut and starting positions, from which r²SCAN relaxed it, with its middle held. A reconstruction may have been missed, and no other thickness was tried."], "structure": {"cell": {"a": 2.981, "c": 18.476}, "sites": [["Al", "2b", 0, 0, 0.25], ["Ti", "2a", 0, 0, 0], ["Ti", "4f", "1/3", "2/3", 0.1294], ["N", "4f", "1/3", "2/3", 0.5673]], "relaxed_in": "r²SCAN", "starting_structure": "a calculated one, made by putting other elements into a structure from the Materials Project or the Crystallography Open Database and relaxing it with the learned potential PET-OMat", "slab": {"atoms": 48, "thickness_A": 10.2, "surface_cell": {"a": 2.98, "b": 18.71, "gamma": 85.4}}}, "values": {"mean_surface_energy_J_per_m2": 1.98, "work_function_eV": [3.74, 3.39], "mean_tensile_surface_stress_averaged_over_directions_N_per_m": 2.2, "outer_atoms_move_out_from_slab_middle_A": [{"Al": -0.24}, {"Ti": -0.25}]}, "ground_state": {"method": "r²SCAN", "program": "dft", "energy_above_hull_meV_per_atom": 15, "magnetic_order": "none"}, "run_times": {"this_property": ["The learned potential PET-OMat, first guess at the structure, which DFT may not use (12 atoms): 7 s on 4 vCPUs (AMD EPYC).", "The learned potential PET-OMat, screening and relaxations of candidate slabs, 4 runs: from 20 s (at most 112 atoms, 1 face) to 3.1 min (at most 112 atoms, 13 faces) on 16 vCPUs, summing to 5.8 min.", "r²SCAN relaxation in a fixed cell (48 atoms, 26 k-points, cell with vacuum, 6 steps): 2.8 min on 4 vCPUs (Intel Xeon 6975P-C).", "r²SCAN single point, 3 runs: from 64 s (12 atoms, 1,482 k-points) to 97 s (48 atoms, 57 k-points, cell with vacuum) on 4 vCPUs, summing to 3.8 min.", "r²SCAN relaxation in a fixed cell, 2 runs (cell with vacuum, 5 steps): 10 s (12 atoms, 169 k-points) and 99 s (48 atoms, 26 k-points) on 16 vCPUs (Intel Xeon).", "r²SCAN single point, 2 runs (12 atoms): 27 s (1,444 k-points) and 31 s (361 k-points, cell with vacuum) on 4 vCPUs (Intel Xeon).", "r²SCAN single point (48 atoms, 57 k-points, cell with vacuum): 2.2 min on 16 vCPUs (Intel Xeon).", "Together these used 3.1 vCPU-hours.", "These runs were for 3 cuts of its faces together."]}}